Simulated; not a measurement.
{"formula": "EuPd2Ge", "space_group": "Pnma", "property": "Mössbauer parameters", "of": {"nucleus": "151Eu"}, "method": {"name": "r²SCAN", "program": "dft", "known_error": "In our tests its isomer shifts missed 26 measured ones by 1.3 mm/s on average, of a range of 14."}, "notes": ["The parameters are for atoms at rest. Velocities are for the γ ray of 21.54 keV. The coupling is eQVzz, for the ground level's tabulated quadrupole moment Q of +903 mb (Stone, IAEA, INDC(NDS)-0833, 2021).", "The isomer shift is against EuF₃, from the density at the nucleus by a straight line that is fitted to the measured shifts of 26 sites. It spreads the shifts of Eu(II) about half as widely again as they are measured. For Eu(III) it has held only in oxides and a fluoride. Beside Cl and Br, r²SCAN left that ion partly divalent, and its shift 4 mm/s too low. We haven't compared this nucleus's calculated couplings with measured ones.", "Spin–orbit coupling is left out, which can move the gradients at and beside Eu. In our tests it moved some heavy elements' by next to nothing, and Bi's in Bi₂Se₃ by over half.", "The gradients are those of the magnetic state, whose order, uneven filling of the orbitals or slight distortion can give a site a gradient or an asymmetry that the structure's symmetry forbids.", "In a metal, Eu that is really trivalent or of intermediate valence can come out too nearly divalent, with a shift that is several mm/s too low.", "The remaining notes are on the crystal's structure and ground state.", "r²SCAN puts Eu's filled 4f levels too high, which narrows the gap of a compound of divalent Eu or closes it, and its volume can be 5% too small. It also binds trivalent Eu too weakly, by about 0.6 eV for each Eu atom beyond its usual error, in our test against measurement.", "r²SCAN can choose the wrong magnetic order in a metal."], "caution": "The crystal's structure or ground state is in some doubt; see the notes after the results.", "structure": {"cell": {"a": 7.695, "b": 7, "c": 5.726}, "sites": [["Eu", "4c", 0.0283, 0.25, 0.1398], ["Pd", "8d", 0.169, 0.0543, 0.5945], ["Ge", "4c", 0.3728, 0.25, 0.8566]], "relaxed_in": "r²SCAN", "starting_structure": "a calculated one from the Materials Project"}, "values": {"sites": {"Eu": {"isomer_shift_mm_per_s": -6.6, "quadrupole_coupling_mm_per_s": 12.31, "Vzz_1e21_V_per_m2": 9.79, "asymmetry": 0.54, "Vzz_axis": "along b"}}}, "ground_state": {"method": "r²SCAN", "program": "dft", "energy_above_hull_meV_per_atom": 0, "magnetic_order": "antiferromagnetic", "kind_of_order_is_decided_in_this_method": false}, "notes_on_the_results": {"notes": ["No hyperfine field is given, since in our tests at Eu and Gd its contact part was 3 to 8 times the whole measured field.", "The remaining notes are on the crystal's structure and ground state.", "The magnetic order is undecided, since the lowest states are too close to rank with confidence."]}, "run_times": {"this_property": ["r²SCAN single point with electric field gradients, 2 runs (16 atoms, spin-polarised): 87 s (300 k-points) and 5.1 min (576 k-points) on 16 vCPUs (AMD EPYC)."]}}